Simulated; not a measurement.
{"formula": "Ni2Pt6Al", "space_group": "P4_2/mnm", "property": "electric field gradients and quadrupole couplings", "method": {"name": "r²SCAN", "program": "our DFT code", "known_error": "These runs use our DFT code's usual PAW data, as the ground state did."}, "notes": ["The gradients are for atoms at rest. Vzz is the tensor's principal value of largest size. A coupling is the size of eQVzz/h, for the isotope's tabulated quadrupole moment Q (Stone, IAEA, INDC(NDS)-0833, 2021). A site's number counts its element's sites in the structure's order.", "Spin–orbit coupling is left out, which can move the gradients at and beside Pt. In our tests it moved some heavy elements' by next to nothing, and Bi's in Bi₂Se₃ by over half.", "The gradients are those of the magnetic state, whose order, uneven filling of the orbitals or slight distortion can give a site a gradient or an asymmetry that the structure's symmetry forbids. Where it makes a site's atoms differ, the largest is given. An NQR line leaves out the hyperfine field of that order, which would split it.", "The remaining notes are on the crystal's structure and ground state.", "r²SCAN can give a metal moments that are too large, or that the real one lacks, and can choose the wrong order."], "caution": "Some of these results are doubtful; see the notes after them.", "structure": {"cell": {"a": 8.046, "c": 3.907}, "sites": [["Ni", "4f", 0.3212, 0.3212, 0], ["Pt", "4g", 0.3536, 0.6464, 0], ["Pt", "8i", 0.0089, 0.6764, 0], ["Al", "2a", 0, 0, 0]], "relaxed_in": "r²SCAN", "starting_structure": "a calculated one from the Alexandria database"}, "values": {"sites": {"Ni": {"Vzz_1e21_V_per_m2": 4.06, "asymmetry": 0.61, "isotope": "61Ni", "quadrupole_coupling_size_MHz": 15.9, "highest_NQR_line_MHz": 8.43}, "Pt1": {"Vzz_1e21_V_per_m2": 6.52, "asymmetry": 0.94, "Vzz_axis": "at right angles to c"}, "Pt2": {"Vzz_1e21_V_per_m2": 4.12, "asymmetry": 0.58, "Vzz_axis": "at right angles to c"}, "Al": {"Vzz_1e21_V_per_m2": -1.06, "asymmetry": 0.77, "isotope": "27Al", "quadrupole_coupling_size_MHz": 3.75, "highest_NQR_line_MHz": 1.03}}}, "ground_state": {"method": "r²SCAN", "program": "our DFT code", "energy_above_hull_meV_per_atom": 11, "magnetic_order": "ferromagnetic"}, "notes_on_the_results": {"notes": ["By Löwdin's projections in our DFT code, Pt1's d orbitals hold 9.01 electrons, and dxy + dx²−y² − (dxz + dyz)/2 − dz² is −0.09, with z along the axis of Vzz; Pt2's d orbitals hold 9.02 electrons, and dxy + dx²−y² − (dxz + dyz)/2 − dz² is −0.05, with z along the axis of Vzz. These counts move charge from anions to cations, so they compare only between sites with like neighbours, and to about 0.03 electron. A positive imbalance makes Vzz more positive, but uneven p orbitals, which aren't counted, often outweigh it.", "The gradient at Pt1 and Pt2 is what is left of large parts that cancel.", "The gradient at Ni is less sure than the known error says. In our repeats of gradients over 0.3 × 10²¹ V/m² that passed our other checks, our DFT code's and VASP's sizes differed by over a quarter at 17 of 48 sites of Ni, against 4% of the sites of most other elements.", "At Ni and Al, a coarser mesh of k-points may change the gradient by up to a quarter, or by 0.04 × 10²¹ V/m² where it is small.", "We haven't compared a gradient at Pt1 and Pt2 with measurement, so the known error doesn't cover it.", "Where the asymmetry is near 1, Vzz's sign and axis say little."]}, "run_times": {"this_property": ["Our DFT code, r²SCAN single point with electric field gradients (18 atoms, 704 k-points, spin-polarised): 1.9 min on 16 vCPUs (Intel Xeon).", "Our DFT code, r²SCAN single point with electric field gradients on a coarser k-mesh as a check (18 atoms, 350 k-points, spin-polarised): 6.4 min on 4 vCPUs (Intel Xeon).", "Our DFT code, r²SCAN single point (18 atoms, 324 k-points, spin-polarised): 52 s on 16 vCPUs (AMD EPYC).", "Together these used 71 vCPU-minutes."]}}